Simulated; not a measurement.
{"formula": "Nb3Sb", "space_group": "Pm-3n", "property": "Mössbauer parameters", "of": {"nucleus": "121Sb"}, "method": {"name": "r²SCAN", "program": "dft", "known_error": "In our tests its isomer shifts missed 16 measured ones by 0.5 mm/s on average, and its quadrupole couplings missed 83 measured ones of various elements, three of them Sb's, by 10% in the median."}, "notes": ["The parameters are for atoms at rest.", "The isomer shift is against InSb, from the density at the nucleus by a straight line that is fitted to measured shifts. In our tests that line put InSb itself at +0.47 mm/s, and not at zero. How well it ranks similar crystals hasn't been tested.", "The values leave out spin–orbit coupling."], "values": {"sites": {"Sb": {"isomer_shift_mm_per_s": 3.3, "quadrupole_coupling_mm_per_s": 0}}}, "structure": {"cell": {"a": 5.281}, "sites": [["Nb", "6c", 0.25, 0, 0.5], ["Sb", "2a", 0, 0, 0]], "relaxed_in": "r²SCAN", "starting_structure": "a measured one from the Crystallography Open Database"}, "ground_state": {"method": "r²SCAN", "program": "dft", "energy_above_hull_meV_per_atom": 0, "magnetic_order": "none"}, "notes_on_the_results": {"notes": ["By Löwdin's projections, Sb's valence shell holds 1.34 s and 3.47 p electrons. These counts move charge from anions to cations, so they compare only between sites with like neighbours, and to about 0.03 electron. In a few test crystals an s electron was worth about −19 mm/s of shift, and a p electron +1."]}, "run_times": {"this_property": ["r²SCAN single point with electric field gradients, 2 runs (8 atoms): 8 s (1,372 k-points) and 12 s (2,916 k-points) on 4 vCPUs (AMD EPYC).", "r²SCAN single point (8 atoms, 686 k-points): 9 s on 4 vCPUs (AMD EPYC).", "Together these used 1.9 vCPU-minutes."]}}